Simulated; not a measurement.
{"material": "Ge/Al₀.₄₃₇₅Ga₀.₅₆₂₅As on Ge(110)", "family": "junctions between semiconductors of different families", "design": {"substrate": "Ge", "face": "110", "first": "Ge", "second": "Al0.4375Ga0.5625As"}, "junction": "Ge/Al₀.₄₃₇₅Ga₀.₅₆₂₅As on Ge(110)", "substrate": "Ge", "face": "110", "method": "VASP. Each layer is strained to the substrate's lattice and relaxed in r²SCAN+rVV10. Its band edges are HSE06's, plus the shift that spin–orbit coupling gives the valence edge in r²SCAN. A superlattice of the two, relaxed in r²SCAN, lines them up. An alloy's conduction edge is the centre of its lowest unfolded valley. Its valence edge comes from the centre of its cell's three top levels, split again by the standard three-band formula, with its parents' calculated splitting under this strain and the cell's own strength of spin–orbit coupling.", "check_against_measurements": {"summary": "Against 14 measured junctions between families, the barrier for holes missed by 0.38 eV on average and by up to 0.75. Ten have germanium or its tin alloy as one side, six of them from one laboratory, and all ten steps came out too large in size. Only two join a III–V to a II–VI, and both came out about 0.2 eV too small. The other two, with silicon and copper chloride, came out 0.6 eV too small, and silicon-rich layers were left out of these rules after that was seen. Ten were measured on (001), where the offset depends on the interface's make-up, and all were calculated on (110). Barriers for electrons missed by 0.34 on average, their changes were no better than predicting none, and the gaps weren't scored.", "properties": {"barrier for holes": {"bar": "missed, with values 0.38 eV off on average against a bar of 0.34, though its error in a change is 0.17 where predicting no change has 0.49", "least_change_taken_as_resolved": "0.65 eV"}}, "failed": {"barrier for electrons": "an error in a change of 0.34 eV, against a bar of 0.17 and 0.33 for predicting no change"}}, "limits": "The atoms are at rest and the interfaces abrupt. Each layer is taken as coherent and uniform, whether or not it could be grown so. This method's gaps are mostly too small, by up to about 0.3 eV in cubic III–V compounds, 0.5 in cubic II–VI ones and 0.9 in ZnO, so it can close a narrow gap that is really open. Real interfaces between families mix and dope each other, which is left out. Against the centre of the top levels in cells of 256 atoms, in r²SCAN without spin–orbit coupling, an alloy's valence edge was mostly within 0.04 eV, but up to 0.12 too low in alloys of very unlike anions, whose highest, partly localised level lay up to 0.18 above it. The small cell also mixes the valleys, so the conduction edge can lie 0.3 eV above the cell's lowest level, and is then uncertain by about 0.1.", "definition": "A barrier is the step in energy that a carrier meets in passing from the first layer into the second, as the mean of the superlattice's two interfaces. For electrons it is the second layer's conduction edge less the first's, and for holes the first layer's valence edge less the second's.", "barriers_eV": {"HSE06": {"electrons": 0.33, "holes": 0.882}, "HSE06 with spin–orbit coupling": {"electrons": 0.33, "holes": 0.877}}, "alignment_as_calculated": "of type I, with both carriers in the first layer, though its smaller barrier is near enough to zero for the method's error to change the type", "first_layer": {"material": "Ge", "cell": "four atoms", "unstrained_a_by_Vegards_law_A": 5.65, "mean_strain_in_plane_percent": 0.0, "strain_along_growth_axis_percent": -0.0, "mean_tensile_stress_in_plane_GPa": -0.1, "mean_bond_lengths_A": {"Ge–Ge": 2.447}, "band_gap_eV": {"HSE06": 0.812, "HSE06 with spin–orbit coupling": 0.716}, "HSE06_valleys_above_conduction_edge_eV": {"L": [-0.0, -0.0, 0.0, 0.0], "Γ": [0.09], "Δ": [0.24, 0.24, 0.24], "X": [0.44, 0.44, 0.44]}, "r2SCAN_splitting_of_top_two_valence_bands_eV": 0.0, "structure_before_relaxing": {"cell_A": [[3.995, 0.0, 0.0], [0.0, 5.65, 0.0], [0.0, 0.0, 3.995]], "symbols": ["Ge", "Ge", "Ge", "Ge"], "positions_A": [[0.0, 0.0, 0.999], [0.0, 1.412, 2.996], [1.998, 2.825, 2.996], [1.998, 4.238, 0.999]]}, "structure_after_relaxing": {"cell_A": [[3.995, 0.0, 0.0], [0.0, 5.65, 0.0], [0.0, 0.0, 3.995]], "symbols": ["Ge", "Ge", "Ge", "Ge"], "positions_A": [[0.0, 0.0, 0.999], [0.0, 1.412, 2.996], [1.998, 2.825, 2.996], [1.998, 4.238, 0.999]]}}, "second_layer": {"material": "Al0.4375Ga0.5625As", "cell": "one special quasirandom structure of 32 atoms", "unstrained_a_by_Vegards_law_A": 5.657, "mean_strain_in_plane_percent": -0.12, "strain_along_growth_axis_percent": 0.05, "mean_tensile_stress_in_plane_GPa": -0.3, "mean_bond_lengths_A": {"Al–As": 2.448, "Ga–As": 2.448}, "band_gap_eV": {"HSE06": 2.024, "HSE06 with spin–orbit coupling": 1.923}, "HSE06_valleys_above_conduction_edge_eV": {"Γ": [0.0], "X": [0.03, 0.03, 0.01], "Δ": [0.09, 0.09, 0.07], "L": [0.17, 0.17, 0.17, 0.17]}, "splitting_of_top_two_valence_bands_from_its_parents_under_this_strain_eV": 0.01, "small_cells_own_highest_level_above_the_valence_edge_eV": -0.002, "structure_before_relaxing": {"cell_A": [[7.99, 0.0, 0.0], [0.0, 11.3, 0.0], [0.0, 0.0, 8.006]], "symbols": ["Al", "As", "Al", "As", "Ga", "As", "Ga", "As", "Al", "As", "Al", "As", "Ga", "As", "Al", "As", "Al", "As", "Ga", "As", "Ga", "As", "Ga", "As", "Ga", "As", "Al", "As", "Ga", "As", "Ga", "As"], "positions_A": [[0.0, 0.0, 1.001], [0.0, 1.412, 3.002], [1.998, 2.825, 3.002], [1.998, 4.238, 1.001], [0.0, 0.0, 5.004], [0.0, 1.412, 7.005], [1.998, 2.825, 7.005], [1.998, 4.238, 5.004], [0.0, 5.65, 1.001], [0.0, 7.062, 3.002], [1.998, 8.475, 3.002], [1.998, 9.888, 1.001], [0.0, 5.65, 5.004], [0.0, 7.062, 7.005], [1.998, 8.475, 7.005], [1.998, 9.888, 5.004], [3.995, 0.0, 1.001], [3.995, 1.412, 3.002], [5.993, 2.825, 3.002], [5.993, 4.238, 1.001], [3.995, 0.0, 5.004], [3.995, 1.412, 7.005], [5.993, 2.825, 7.005], [5.993, 4.238, 5.004], [3.995, 5.65, 1.001], [3.995, 7.062, 3.002], [5.993, 8.475, 3.002], [5.993, 9.888, 1.001], [3.995, 5.65, 5.004], [3.995, 7.062, 7.005], [5.993, 8.475, 7.005], [5.993, 9.888, 5.004]]}, "structure_after_relaxing": {"cell_A": [[7.99, 0.0, 0.0], [0.0, 11.3, 0.0], [0.0, 0.0, 8.004]], "symbols": ["Al", "As", "Al", "As", "Ga", "As", "Ga", "As", "Al", "As", "Al", "As", "Ga", "As", "Al", "As", "Al", "As", "Ga", "As", "Ga", "As", "Ga", "As", "Ga", "As", "Al", "As", "Ga", "As", "Ga", "As"], "positions_A": [[-0.002, -0.001, 1.0], [0.001, 1.414, 3.0], [1.999, 2.826, 3.004], [1.996, 4.236, 1.001], [-0.002, 0.004, 5.004], [-0.0, 1.414, 7.005], [1.999, 2.828, 7.0], [1.998, 4.238, 5.002], [-0.0, 5.65, 0.999], [0.001, 7.061, 3.001], [1.997, 8.475, 3.002], [1.998, 9.887, 1.001], [-0.001, 5.65, 5.004], [0.001, 7.063, 7.004], [1.996, 8.479, 7.003], [1.999, 9.888, 5.002], [3.996, -0.001, 1.0], [3.995, 1.412, 3.001], [5.991, 2.825, 3.004], [5.995, 4.235, 1.0], [3.997, 0.005, 5.004], [3.995, 1.413, 7.005], [5.991, 2.826, 7.0], [5.993, 4.237, 5.002], [3.997, 5.646, 0.999], [3.995, 7.062, 3.003], [5.994, 8.471, 3.001], [5.993, 9.886, 1.001], [3.997, 5.648, 5.004], [3.994, 7.063, 7.002], [5.992, 8.474, 7.001], [5.992, 9.886, 5.001]]}}, "superlattice_before_relaxing": {"cell_A": [[7.99, 0.0, 0.0], [0.0, 11.3, 0.0], [0.0, 0.0, 31.988]], "symbols": ["Ge", "Ge", "Ge", "Ge", "Ge", "Ge", "Ge", "Ge", "Ge", "Ge", "Ge", "Ge", "Ge", "Ge", "Ge", "Ge", "Ge", "Ge", "Ge", "Ge", "Ge", "Ge", "Ge", "Ge", "Ge", "Ge", "Ge", "Ge", "Ge", "Ge", "Ge", "Ge", "Ge", "Ge", "Ge", "Ge", "Ge", "Ge", "Ge", "Ge", "Ge", "Ge", "Ge", "Ge", "Ge", "Ge", "Ge", "Ge", "Ge", "Ge", "Ge", "Ge", "Ge", "Ge", "Ge", "Ge", "Ge", "Ge", "Ge", "Ge", "Ge", "Ge", "Ge", "Ge", "Al", "As", "Al", "As", "Ga", "As", "Ga", "As", "Al", "As", "Al", "As", "Ga", "As", "Al", "As", "Al", "As", "Ga", "As", "Ga", "As", "Ga", "As", "Ga", "As", "Al", "As", "Ga", "As", "Ga", "As", "Al", "As", "Al", "As", "Ga", "As", "Ga", "As", "Al", "As", "Al", "As", "Ga", "As", "Al", "As", "Al", "As", "Ga", "As", "Ga", "As", "Ga", "As", "Ga", "As", "Al", "As", "Ga", "As", "Ga", "As"], "positions_A": [[7.99, 0.0, 0.999], [7.99, 1.412, 2.996], [1.998, 2.825, 2.996], [1.998, 4.238, 0.999], [7.99, 0.0, 4.994], [7.99, 1.412, 6.992], [1.998, 2.825, 6.992], [1.998, 4.238, 4.994], [7.99, 0.0, 8.989], [7.99, 1.412, 10.987], [1.998, 2.825, 10.987], [1.998, 4.238, 8.989], [7.99, 0.0, 12.984], [7.99, 1.412, 14.982], [1.998, 2.825, 14.982], [1.998, 4.238, 12.984], [7.99, 5.65, 0.999], [7.99, 7.062, 2.996], [1.998, 8.475, 2.996], [1.998, 9.888, 0.999], [7.99, 5.65, 4.994], [7.99, 7.062, 6.992], [1.998, 8.475, 6.992], [1.998, 9.888, 4.994], [7.99, 5.65, 8.989], [7.99, 7.062, 10.987], [1.998, 8.475, 10.987], [1.998, 9.888, 8.989], [7.99, 5.65, 12.984], [7.99, 7.062, 14.982], [1.998, 8.475, 14.982], [1.998, 9.888, 12.984], [3.995, 0.0, 0.999], [3.995, 1.412, 2.996], [5.993, 2.825, 2.996], [5.993, 4.238, 0.999], [3.995, 0.0, 4.994], [3.995, 1.412, 6.992], [5.993, 2.825, 6.992], [5.993, 4.238, 4.994], [3.995, 0.0, 8.989], [3.995, 1.412, 10.987], [5.993, 2.825, 10.987], [5.993, 4.238, 8.989], [3.995, 0.0, 12.984], [3.995, 1.412, 14.982], [5.993, 2.825, 14.982], [5.993, 4.238, 12.984], [3.995, 5.65, 0.999], [3.995, 7.062, 2.996], [5.993, 8.475, 2.996], [5.993, 9.888, 0.999], [3.995, 5.65, 4.994], [3.995, 7.062, 6.992], [5.993, 8.475, 6.992], [5.993, 9.888, 4.994], [3.995, 5.65, 8.989], [3.995, 7.062, 10.987], [5.993, 8.475, 10.987], [5.993, 9.888, 8.989], [3.995, 5.65, 12.984], [3.995, 7.062, 14.982], [5.993, 8.475, 14.982], [5.993, 9.888, 12.984], [7.989, 11.299, 16.981], [0.001, 1.414, 18.98], [1.999, 2.826, 18.984], [1.996, 4.236, 16.981], [7.989, 0.004, 20.985], [7.99, 1.414, 22.986], [1.999, 2.828, 22.981], [1.998, 4.238, 20.982], [7.99, 5.65, 16.98], [0.001, 7.061, 18.982], [1.997, 8.475, 18.983], [1.998, 9.887, 16.982], [7.989, 5.65, 20.985], [0.001, 7.063, 22.984], [1.996, 8.479, 22.984], [1.999, 9.888, 20.983], [3.996, 11.299, 16.981], [3.995, 1.412, 18.982], [5.991, 2.825, 18.984], [5.995, 4.235, 16.981], [3.997, 0.005, 20.985], [3.995, 1.413, 22.985], [5.991, 2.826, 22.981], [5.993, 4.237, 20.983], [3.997, 5.646, 16.98], [3.995, 7.062, 18.983], [5.994, 8.471, 18.981], [5.993, 9.886, 16.982], [3.997, 5.648, 20.985], [3.994, 7.063, 22.983], [5.992, 8.474, 22.982], [5.992, 9.886, 20.982], [7.989, 11.299, 24.985], [0.001, 1.414, 26.984], [1.999, 2.826, 26.988], [1.996, 4.236, 24.985], [7.989, 0.004, 28.989], [7.99, 1.414, 30.99], [1.999, 2.828, 30.985], [1.998, 4.238, 28.986], [7.99, 5.65, 24.984], [0.001, 7.061, 26.985], [1.997, 8.475, 26.986], [1.998, 9.887, 24.986], [7.989, 5.65, 28.989], [0.001, 7.063, 30.988], [1.996, 8.479, 30.987], [1.999, 9.888, 28.986], [3.996, 11.299, 24.985], [3.995, 1.412, 26.985], [5.991, 2.825, 26.988], [5.995, 4.235, 24.985], [3.997, 0.005, 28.989], [3.995, 1.413, 30.989], [5.991, 2.826, 30.985], [5.993, 4.237, 28.987], [3.997, 5.646, 24.984], [3.995, 7.062, 26.987], [5.994, 8.471, 26.985], [5.993, 9.886, 24.985], [3.997, 5.648, 28.989], [3.994, 7.063, 30.987], [5.992, 8.474, 30.986], [5.992, 9.886, 28.985]]}, "superlattice_after_relaxing": {"cell_A": [[7.99, 0.0, 0.0], [0.0, 11.3, 0.0], [0.0, 0.0, 31.988]], "symbols": ["Ge", "Ge", "Ge", "Ge", "Ge", "Ge", "Ge", "Ge", "Ge", "Ge", "Ge", "Ge", "Ge", "Ge", "Ge", "Ge", "Ge", "Ge", "Ge", "Ge", "Ge", "Ge", "Ge", "Ge", "Ge", "Ge", "Ge", "Ge", "Ge", "Ge", "Ge", "Ge", "Ge", "Ge", "Ge", "Ge", "Ge", "Ge", "Ge", "Ge", "Ge", "Ge", "Ge", "Ge", "Ge", "Ge", "Ge", "Ge", "Ge", "Ge", "Ge", "Ge", "Ge", "Ge", "Ge", "Ge", "Ge", "Ge", "Ge", "Ge", "Ge", "Ge", "Ge", "Ge", "Al", "As", "Al", "As", "Ga", "As", "Ga", "As", "Al", "As", "Al", "As", "Ga", "As", "Al", "As", "Al", "As", "Ga", "As", "Ga", "As", "Ga", "As", "Ga", "As", "Al", "As", "Ga", "As", "Ga", "As", "Al", "As", "Al", "As", "Ga", "As", "Ga", "As", "Al", "As", "Al", "As", "Ga", "As", "Al", "As", "Al", "As", "Ga", "As", "Ga", "As", "Ga", "As", "Ga", "As", "Al", "As", "Ga", "As", "Ga", "As"], "positions_A": [[7.995, 0.025, 1.031], [7.989, 1.503, 2.985], [1.997, 2.915, 3.0], [1.998, 4.266, 0.967], [7.99, 0.08, 4.982], [7.99, 1.492, 6.983], [1.997, 2.905, 6.997], [1.997, 4.317, 5.0], [7.99, 0.081, 8.982], [7.99, 1.492, 10.979], [1.997, 2.906, 10.996], [1.997, 4.317, 8.996], [7.99, 0.097, 12.983], [7.99, 1.439, 15.022], [1.998, 2.847, 14.937], [1.995, 4.332, 12.991], [7.99, 5.675, 1.029], [7.992, 7.155, 2.985], [1.998, 8.572, 2.998], [1.998, 9.91, 0.957], [7.991, 5.731, 4.982], [7.99, 7.142, 6.983], [1.998, 8.555, 6.998], [1.998, 9.967, 5.002], [7.99, 5.731, 8.981], [7.99, 7.145, 10.976], [1.997, 8.558, 10.997], [1.998, 9.968, 8.996], [7.99, 5.748, 12.977], [7.989, 7.083, 15.02], [1.993, 8.495, 14.938], [1.998, 9.984, 12.991], [3.991, 0.024, 1.031], [3.996, 1.503, 2.985], [5.993, 2.916, 3.002], [5.993, 4.265, 0.967], [3.995, 0.08, 4.982], [3.995, 1.492, 6.983], [5.993, 2.905, 6.997], [5.993, 4.319, 5.001], [3.995, 0.081, 8.982], [3.995, 1.494, 10.978], [5.993, 2.906, 10.997], [5.993, 4.317, 8.996], [3.995, 0.099, 12.98], [3.995, 1.438, 15.02], [5.992, 2.847, 14.94], [5.994, 4.332, 12.992], [3.996, 5.675, 1.029], [3.993, 7.155, 2.985], [5.993, 8.565, 2.999], [5.993, 9.919, 0.968], [3.995, 5.731, 4.982], [3.995, 7.142, 6.984], [5.992, 8.555, 6.997], [5.993, 9.967, 5.0], [3.995, 5.73, 8.983], [3.995, 7.144, 10.978], [5.992, 8.557, 10.996], [5.992, 9.968, 8.995], [3.995, 5.74, 12.976], [3.995, 7.091, 15.009], [5.997, 8.495, 14.936], [5.991, 9.984, 12.99], [7.989, 11.257, 16.985], [0.003, 1.332, 19.007], [2.001, 2.74, 18.99], [2.003, 4.185, 17.002], [7.989, -0.07, 21.007], [7.991, 1.34, 23.0], [1.999, 2.754, 22.976], [1.999, 4.163, 20.979], [7.993, 5.606, 16.987], [0.001, 6.98, 19.009], [1.999, 8.384, 18.992], [1.997, 9.832, 17.006], [7.99, 5.573, 21.006], [0.002, 6.99, 22.997], [1.996, 8.405, 22.979], [1.999, 9.812, 20.98], [3.997, 11.256, 16.984], [3.994, 1.328, 19.009], [5.991, 2.739, 18.987], [5.988, 4.188, 17.002], [3.997, -0.071, 21.007], [3.995, 1.339, 23.0], [5.991, 2.751, 22.976], [5.993, 4.162, 20.98], [3.995, 5.627, 16.956], [3.995, 6.979, 19.004], [5.992, 8.381, 18.992], [5.993, 9.83, 17.006], [3.997, 5.573, 21.0], [3.993, 6.99, 22.991], [5.992, 8.399, 22.977], [5.992, 9.812, 20.98], [7.989, 11.221, 24.991], [0.002, 1.336, 26.987], [2.0, 2.747, 26.974], [1.995, 4.161, 24.978], [7.987, -0.083, 28.986], [7.991, 1.37, 30.965], [1.998, 2.803, 31.012], [1.998, 4.152, 28.967], [7.99, 5.574, 24.988], [0.0, 6.985, 26.987], [1.997, 8.394, 26.969], [1.997, 9.812, 24.976], [7.988, 5.557, 28.982], [-0.006, 7.015, 30.959], [1.998, 8.435, 30.98], [1.998, 9.806, 28.958], [3.997, 11.221, 24.991], [3.994, 1.334, 26.989], [5.991, 2.746, 26.971], [5.996, 4.161, 24.975], [3.999, -0.083, 28.988], [3.995, 1.37, 30.965], [5.993, 2.8, 31.012], [5.992, 4.147, 28.967], [3.997, 5.57, 24.984], [3.995, 6.986, 26.987], [5.993, 8.392, 26.972], [5.993, 9.81, 24.978], [3.998, 5.558, 28.979], [4.001, 7.015, 30.958], [5.993, 8.455, 31.013], [5.992, 9.8, 28.965]]}, "run_times": ["r²SCAN+rVV10 relaxation of a strained layer in VASP, 2 runs (4 to 32 atoms): 65 to 601 s each on 16 vCPUs (Intel Xeon).", "r²SCAN and HSE06 levels of a strained layer in VASP, 2 runs (4 to 32 atoms): 246 to 1,482 s each on 16 vCPUs (AMD EPYC, Intel Xeon).", "r²SCAN levels of a strained layer, without and with spin–orbit coupling, in VASP, 2 runs (4 to 32 atoms): 62 to 638 s each on 16 vCPUs (AMD EPYC, Intel Xeon).", "r²SCAN relaxation of the superlattice in VASP (128 atoms): 1,630 s on 60 vCPUs (AMD EPYC)."]}